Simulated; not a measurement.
{"formula": "LiMn(SO4)(OH)", "space_group": "P2_1/c", "property": "magnetocrystalline anisotropy and orbital moments", "method": {"name": "r²SCAN with spin–orbit coupling, in the projected form, by second variation, without the spins' canting", "program": "dft", "known_error": "On insulators with first-row d³ or high-spin d⁵ ions in our tests, it missed the measured anisotropy by up to 0.35 meV per magnetic atom. On eight of those in the DFT code, second variation missed by up to 0.13 meV, which was half of that crystal's measured value, and gave the wrong sign for one with a tiny anisotropy. r²SCAN has no unique form for spins that can tilt. On 60 random magnets with small cells, in the DFT code but with older PAW data and coarser k-meshes, the spin–orbit part in its multicollinear form, which we trust less, differed from the projected form's by a median of 21%, and had the other sign for 6."}, "notes": ["These values belong to the calculated collinear order, which may well not be the real one, and another order would have others.", "The anisotropy is for 0 K, and includes the dipolar energy. We haven't tested the orbital moments against measurements.", "An element's sites are numbered as they come in the structure.", "The remaining notes are on the crystal's structure and ground state.", "In our tests on oxides of divalent Mn or Ni, the gap in r²SCAN with a U was mostly too narrow, by up to 1.8 eV.", "r²SCAN+U can choose the wrong magnetic order, or give one to a crystal that really has none."], "caution": "Some of these results are doubtful; see the notes after them.", "values": {"anisotropy_constant_MJ_per_m3": 0.037, "anisotropy_energy_meV_per_magnetic_atom": 0.022, "easy_axis": "b", "hard_axis": "[−0.19 0 1]", "direction_is_clear_of_the_known_error": false, "orbital_moments_μB": {"spins along b": {"Mn": 0.002}, "spins along [1 0 0.69]": {"Mn": 0.002}}}, "structure": {"cell": {"a": 9.669, "b": 5.541, "c": 7.576, "beta": 109.87}, "sites": [["Li", "4e", 0.078, 0.0644, 0.3154], ["Mn", "4e", 0.4392, 0.2327, 0.371], ["H", "4e", 0.3249, 0.5039, 0.0927], ["S", "4e", 0.2055, 0.5643, 0.5094], ["O", "4e", 0.0961, 0.0831, 0.8662], ["O", "4e", 0.1522, 0.6866, 0.0057], ["O", "4e", 0.2324, 0.0429, 0.1979], ["O", "4e", 0.3471, 0.5627, 0.4703], ["O", "4e", 0.4218, 0.0691, 0.6241]], "relaxed_in": "r²SCAN+U (U = 1.7 eV on Mn)", "starting_structure": "a measured one from the Crystallography Open Database"}, "ground_state": {"method": "r²SCAN+U", "program": "dft", "energy_above_hull_meV_per_atom": 0, "magnetic_order": "antiferromagnetic"}, "notes_on_the_results": {"notes": ["In the calculated order, spins are parallel out to 3.52 Å, and opposed in all of the Mn–Mn pairs at 3.73 Å and in all at 3.79 Å. The real crystal's pattern can be another.", "Spin–orbit coupling is added to the collinear state by second variation. In r²SCAN the spin moments within atomic spheres are Mn ±4.21, O4 ±0.03 μB. This calculation leaves out the U, so its moments and gap differ from the ground state's. Without spin–orbit coupling, and on a rough k-mesh, the gap is about 3.5 eV.", "The easiest direction comes out as b. Spins along [1 0 0.69] cost 0.0220 meV per magnetic atom more, and along [−0.19 0 1], the hardest, 0.1120. The barrier between the first two is K = 0.0369 MJ/m³. K is less than semilocal functionals usually miss by in an insulator, so which direction is easier isn't settled.", "In meV per magnetic atom, the energy along [1 0 0.69] less that along b is made of −0.0010 from spin–orbit coupling in second variation and +0.0231 from the dipolar fields between the atoms (without a sample's shape). Half the change in each element's spin–orbit energy is Li +0.0000, Mn +0.0059, H +0.0000, S −0.0014, O −0.0050. That splits what two elements cause together equally between them, and would add up to the first part if second order were exact.", "Orbital moments are means over a site's atoms, projected on orthogonalised (Löwdin) atomic orbitals, in second variation, and positive where parallel to the atom's spin.", "The elements' parts nearly cancel, so second variation may be far off a self-consistent result.", "The dipolar part is summed over the spin density of the run without spin–orbit coupling. It leaves out each atom's field on itself, taking an atom to be all the points that lie nearest to it. With touching spheres as the atoms, it would be +0.0181 meV per magnetic atom, in place of +0.0231.", "In its projected form, r²SCAN sees the spin density only along the direction that is being tested, so a tilt of the spins away from that direction has no exchange field. Symmetry lets the spins cant when they lie along some of these directions. The projected form leaves out the energy of that canting, which can exceed the whole anisotropy, and reverse its sign. Second variation in the multicollinear form, which includes canting but can also give an ion a false anisotropy, above all one of spin ½, would make the whole energy along [1 0 0.69] less that along b +0.0270 meV per magnetic atom, in place of +0.0220.", "The finest k-mesh has 192 points, with a smearing of 0.05 eV. The directions are compared by their free energies at that smearing. The PAW data and the cutoff, of 594 eV, are the defaults of the DFT code."]}, "run_times": {"this_property": ["r²SCAN single point (36 atoms, 24 k-points, spin-polarised): 59 s on 4 vCPUs (Intel Xeon).", "NumPy and SciPy, dipolar sum over the spin density: 62 s on 4 vCPUs (Intel Xeon).", "r²SCAN single point with force-theorem magnetic anisotropy, continued from the converged state, 3 runs (36 atoms, 24 k-points, spin-polarised): from 4.3 min to 16 min (192-point k-mesh for the non-self-consistent bands) on 4 vCPUs (Intel Xeon), summing to 33 min.", "Together these used 2.4 vCPU-hours."]}}